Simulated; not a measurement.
{"formula": "ZnVO3F", "space_group": "P2_1/m", "property": "relaxed structure and formation energy", "method": {"name": "r²SCAN", "program": "dft", "known_error": "On oxides and halides in our tests, it missed measured formation enthalpies by 0.07 eV per atom and volumes by 1% on average. Its competing phases and elements may have used any of our builds. Put on one zero, their energies agreed within 0.13 meV per atom in nine of ten, but about one magnetic run in fifty ended in another state."}, "notes": ["DFT took every step of the relaxation. No distortion of lower symmetry was looked for, except any that an order of spins or orbitals brings, so the crystal may be unstable against one.", "The hull is built from a list of measured and predicted phases of these elements, in the same method. Most of those were relaxed by a learned potential and then loosely by DFT, which in a few left the potential's cell as it was.", "In our tests the cohesive energies of 22 transition metals missed by 0.4 eV per atom on average, and a compound carries its elements' errors in proportion.", "A label such as O1 counts that element's sites, in the structure's order.", "The formation energy is relative to hcp Zn, bcc V, O₂ molecules and F₂ molecules.", "Our list of phases has no other structure of this formula, so none was compared.", "In our tests on thirteen oxides of pentavalent V, the gap in r²SCAN was from 13% narrower than the measured one to 30% wider, and more often wider."], "caution": "Some of these results are doubtful; see the notes after them.", "values": {"formation_energy_eV_per_atom": -2.383, "energy_above_hull_meV_per_atom": 16, "cohesive_energy_eV_per_atom": 4.97, "band_gap_eV": 2.79, "gap_is_direct": false, "least_direct_gap_eV": 2.86, "density_g_per_cm3": 4.66, "volume_Å3_per_atom": 10.88, "magnetic_order": "none", "dimensions_of_bonding": 3, "is_polar": false, "nearest_neighbours_Å": {"V–O": 1.62, "Zn–O": 1.97, "Zn–F": 2.07}, "neighbours": {"Zn": "4 O (1 at 1.97, 1 at 2.02 and 2 at 2.26 Å) and 2 F at 2.07 Å [ZnO₄F₂ octahedron, uneven bonds, angles 76 to 111°]", "V": "5 O (4 at 1.62 to 1.81 and 1 at 2.36 Å) and 1 F at 2.14 Å [VO₅F octahedron, uneven bonds, angles 72 to 106°]", "O1": "1 V at 1.76 Å and 3 Zn (1 at 2.02 and 2 at 2.26 Å)", "O2": "1 V at 1.62 Å and 1 Zn at 1.97 Å (V–O–Zn 157°)", "O3": "3 V (2 at 1.81 and 1 at 2.36 Å, the nearest two 140° apart)", "F": "2 Zn at 2.07 Å and 1 V at 2.14 Å"}, "shortest_distances_of_other_pairs_Å": {"Zn–Zn": 3.19, "Zn–V": 3.3, "V–V": 3.39}, "lowest_mixture_of_other_formulas": [{"formula": "Zn2V2O7", "space_group": "C2/c", "share_of_atoms": 0.458, "formation_energy_eV_per_atom": -2.244, "structure_is_from": "the Materials Project"}, {"formula": "V2O5", "space_group": "P4/n", "share_of_atoms": 0.292, "formation_energy_eV_per_atom": -2.478, "structure_is_from": "our own calculations"}, {"formula": "ZnF2", "space_group": "P4_2/mnm", "share_of_atoms": 0.25, "formation_energy_eV_per_atom": -2.591, "structure_is_from": "the Materials Project"}], "energy_above_that_mixture_meV_per_atom": 16}, "structure": {"cell": {"a": 6.295, "b": 3.408, "c": 6.534, "beta": 111.3}, "sites": [["Zn", "2e", 0.1566, 0.25, 0.2056], ["V", "2e", 0.3214, 0.25, 0.7804], ["O", "2e", 0.0958, 0.25, 0.8798], ["O", "2e", 0.1893, 0.25, 0.5165], ["O", "2e", 0.5835, 0.25, 0.147], ["F", "2e", 0.6437, 0.25, 0.7385]], "relaxed_in": "r²SCAN", "before_relaxation": {"source": "a calculated one from the Open Quantum Materials Database", "space_group": "P-1", "cell": {"a": 3.508, "b": 6.251, "c": 6.44, "alpha": 66.96, "beta": 88.53, "gamma": 86.98}, "sites": [["Zn", "2i", 0.2168, 0.3315, 0.2123], ["V", "2i", 0.2507, 0.1728, 0.7894], ["O", "2i", 0.2314, 0.4035, 0.8836], ["O", "2i", 0.2467, 0.3212, 0.5138], ["O", "2i", 0.2476, 0.9202, 0.1434], ["F", "2i", 0.2729, 0.8637, 0.7281]]}}, "notes_on_the_results": {"notes": ["The crystal's relaxation began in space group P-1 with 12 atoms in the primitive cell, and ended within 0.03 Å of the higher symmetry of space group P2_1/m.", "Through its 4 O and 2 F, Zn shares edges with 4 Zn, and corners with 6 V. Through its 5 O and 1 F, V shares edges with 2 V, and corners with 6 Zn and 2 V (V–O–V 140°).", "Started from a learned potential's guess instead, DFT relaxes the crystal into another form, which isn't clearly lower.", "The V₂O₅ in the mixture lies 12 meV per atom below a measured form, which is in space group Pmmn (COD 2020756).", "No moments survive from a start with parallel spins.", "The band gap is indirect, from a point near k = (0.5, 0.46, −0.5) to the zone-boundary point k = (0.5, 0, −0.5). The least direct gap lies at a point near k = (0.62, 0, −0.35). Here k is in the reciprocal axes of the conventional cell."]}, "run_times": {"relaxation_and_ground_state": ["The learned potential PET-OMat, first guess at the structure, which DFT may not use (12 atoms): 12 s on 4 vCPUs (Intel Xeon).", "r²SCAN single point, 2 runs (12 atoms, spin-polarised): 15 s (60 k-points) and 15 s (80 k-points) on 4 vCPUs (AMD EPYC).", "r²SCAN relaxation, 5 runs (12 atoms): from 7 s (72 k-points, 5 steps) to 19 s (80 k-points, 8 steps) on 16 vCPUs (AMD EPYC), summing to 65 s.", "r²SCAN relaxation (12 atoms, 48 k-points, 7 steps): 16 s on 4 vCPUs (AMD EPYC).", "r²SCAN single point with band energies (12 atoms, 80 k-points, bands at 261 k-points): 14 s on 16 vCPUs (AMD EPYC).", "r²SCAN single point with band energies, 2 runs (12 atoms, 80 k-points): 9 s (bands at 30 k-points) and 11 s (bands at 46 k-points) on 4 vCPUs (AMD EPYC).", "Together these used 26 vCPU-minutes."]}}